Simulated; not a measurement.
{"series": "Guests in RhAl, on the Rh site", "what_changes": "the guest", "about": "These values are gathered from the members' own records, and the series may have further members that aren't given here. A pair of members is compared in the methods that have both. The methods disagree on it if two put it in opposite orders, each by more than any stated margin, and it's otherwise too close to tell if one is within that margin. Signs are counted likewise. A percentage is null where the mean size is within the margin. Agreement between methods doesn't show that they're right.", "quantities": [{"quantity": "the solution energy from the guest's element, with the replaced atom going to its own pure element, in eV", "methods_and_checks": ["Calculated in the DFT code at 0 K, at r²SCAN's structures, which began from a learned potential's search. The other methods are single points. These solution energies haven't been checked against measurements."], "members": [{"member": "Li", "r²SCAN": 1.75, "PBEsol": 1.63, "RPBE": 1.61, "optB86b-vdW": 1.61}, {"member": "Na", "r²SCAN": 3.85, "PBEsol": 3.77, "RPBE": 3.76, "optB86b-vdW": 3.64}, {"member": "Mg", "r²SCAN": 2.9, "PBEsol": 2.82, "RPBE": 2.74, "optB86b-vdW": 2.77}, {"member": "Si", "r²SCAN": 3.84, "PBEsol": 3.37, "RPBE": 3.39, "optB86b-vdW": 3.49}, {"member": "K", "note": "Its own record lists a doubt.", "r²SCAN": 7.32, "PBEsol": 6.81, "RPBE": 7.02, "optB86b-vdW": 6.62}, {"member": "Ca", "note": "Its own record lists a doubt.", "r²SCAN": 4.36, "PBEsol": 4.01, "RPBE": 4.07, "optB86b-vdW": 3.84}, {"member": "Sc", "note": "Its own record lists a doubt.", "r²SCAN": 2.54, "PBEsol": 2.38, "RPBE": 2.34, "optB86b-vdW": 2.29}, {"member": "Ti", "r²SCAN": 2.32, "PBEsol": 2.31, "RPBE": 2.22, "optB86b-vdW": 2.25}, {"member": "V", "r²SCAN": 1.83, "PBEsol": 2.23, "RPBE": 2.0, "optB86b-vdW": 2.15}, {"member": "Cr", "r²SCAN": 2.17, "PBEsol": 2.41, "RPBE": 2.16, "optB86b-vdW": 2.33}, {"member": "Mn", "r²SCAN": 1.93, "PBEsol": 1.55, "RPBE": 1.56, "optB86b-vdW": 1.46}, {"member": "Fe", "r²SCAN": 1.79, "PBEsol": 1.22, "RPBE": 1.34, "optB86b-vdW": 1.21}, {"member": "Co", "r²SCAN": 1.3, "PBEsol": 1.11, "RPBE": 1.16, "optB86b-vdW": 1.1}, {"member": "Ni", "r²SCAN": 1.34, "PBEsol": 1.17, "RPBE": 1.16, "optB86b-vdW": 1.15}, {"member": "Cu", "r²SCAN": 2.16, "PBEsol": 2.02, "RPBE": 1.99, "optB86b-vdW": 2.02}, {"member": "Zn", "r²SCAN": 2.81, "PBEsol": 2.67, "RPBE": 2.66, "optB86b-vdW": 2.69}, {"member": "Ga", "r²SCAN": 3.4, "PBEsol": 3.13, "RPBE": 3.13, "optB86b-vdW": 3.18}, {"member": "Ge", "r²SCAN": 4.04, "PBEsol": 3.55, "RPBE": 3.56, "optB86b-vdW": 3.6}, {"member": "Y", "note": "Its own record lists a doubt.", "r²SCAN": 4.16, "PBEsol": 3.85, "RPBE": 3.74, "optB86b-vdW": 3.73}, {"member": "Zr", "note": "Its own record lists a doubt.", "r²SCAN": 3.44, "PBEsol": 3.19, "RPBE": 3.05, "optB86b-vdW": 3.11}, {"member": "Nb", "r²SCAN": 3.04, "PBEsol": 2.92, "RPBE": 2.76, "optB86b-vdW": 2.82}, {"member": "Mo", "r²SCAN": 2.25, "PBEsol": 2.16, "RPBE": 2.05, "optB86b-vdW": 2.06}, {"member": "Ru", "r²SCAN": 0.3, "PBEsol": 0.38, "RPBE": 0.34, "optB86b-vdW": 0.34}, {"member": "Pd", "r²SCAN": 0.87, "PBEsol": 0.69, "RPBE": 0.74, "optB86b-vdW": 0.73}, {"member": "Ag", "r²SCAN": 2.99, "PBEsol": 2.66, "RPBE": 2.74, "optB86b-vdW": 2.72}, {"member": "Cd", "note": "Its own record lists a doubt.", "r²SCAN": 3.94, "PBEsol": 3.66, "RPBE": 3.74, "optB86b-vdW": 3.7}, {"member": "In", "note": "Its own record lists a doubt.", "r²SCAN": 4.53, "PBEsol": 4.31, "RPBE": 4.36, "optB86b-vdW": 4.38}, {"member": "Sn", "note": "Its own record lists a doubt.", "r²SCAN": 5.12, "PBEsol": 4.79, "RPBE": 4.71, "optB86b-vdW": 4.84}, {"member": "Sb", "note": "Its own record lists a doubt.", "r²SCAN": 5.71, "PBEsol": 5.19, "RPBE": 5.11, "optB86b-vdW": 5.26}, {"member": "La", "note": "Its own record lists a doubt.", "r²SCAN": 6.48, "PBEsol": 5.98, "RPBE": 5.72, "optB86b-vdW": 5.85}, {"member": "Ta", "r²SCAN": 3.54, "PBEsol": 3.39, "RPBE": 3.25, "optB86b-vdW": 3.3}, {"member": "W", "r²SCAN": 3.18, "PBEsol": 3.04, "RPBE": 2.94, "optB86b-vdW": 2.92}, {"member": "Re", "r²SCAN": 1.75, "PBEsol": 1.81, "RPBE": 1.74, "optB86b-vdW": 1.71}, {"member": "Os", "r²SCAN": 0.98, "PBEsol": 1.07, "RPBE": 1.01, "optB86b-vdW": 0.99}, {"member": "Ir", "r²SCAN": 0.24, "PBEsol": 0.31, "RPBE": 0.27, "optB86b-vdW": 0.27}, {"member": "Pt", "r²SCAN": 0.56, "PBEsol": 0.5, "RPBE": 0.5, "optB86b-vdW": 0.51}, {"member": "Au", "r²SCAN": 2.56, "PBEsol": 2.27, "RPBE": 2.3, "optB86b-vdW": 2.31}, {"member": "Bi", "note": "Its own record lists a doubt.", "r²SCAN": 6.86, "PBEsol": 6.24, "RPBE": 6.15, "optB86b-vdW": 6.27}], "agreement": {"margin": 0.05, "all methods": {"on_each_member's_sign": {"agree": 38, "disagree": 0}, "on_each_pair's_order": {"agree": 669, "disagree": 13, "too_close_to_tell": 21}}, "PBEsol against r²SCAN": {"on_each_member's_sign": {"agree": 38, "disagree": 0}, "on_each_pair's_order": {"agree": 674, "disagree": 12, "too_close_to_tell": 17}, "mean_difference": -0.199, "mean_absolute_difference_as_percent_of_the_mean_size": 8.3, "mean_absolute_difference_in_changes_between_members_as_percent_of_their_mean_size": 12.9}, "RPBE against r²SCAN": {"on_each_member's_sign": {"agree": 38, "disagree": 0}, "on_each_pair's_order": {"agree": 680, "disagree": 5, "too_close_to_tell": 18}, "mean_difference": -0.238, "mean_absolute_difference_as_percent_of_the_mean_size": 8.4, "mean_absolute_difference_in_changes_between_members_as_percent_of_their_mean_size": 11.5}, "optB86b-vdW against r²SCAN": {"on_each_member's_sign": {"agree": 38, "disagree": 0}, "on_each_pair's_order": {"agree": 676, "disagree": 8, "too_close_to_tell": 19}, "mean_difference": -0.235, "mean_absolute_difference_as_percent_of_the_mean_size": 8.8, "mean_absolute_difference_in_changes_between_members_as_percent_of_their_mean_size": 12.4}}}, {"quantity": "the migration barrier of the guest and a vacancy as a pair, along the easiest direction, in eV", "methods_and_checks": ["Calculated in the DFT code at 0 K, at r²SCAN's structures, which began from a learned potential's search. The other methods are single points. In compounds, activation energies were on average 51% off the measured ones, and 9 of 10 were too high. That misses our mark for the values."], "members": [{"member": "Li", "note": "A host atom's hop limits the path, and atoms can take wrong sites well under its top. Cycles with two host atoms on wrong sites weren't tried, so the barrier is an upper bound. Its own record lists a doubt.", "r²SCAN": 3.57, "PBEsol": 3.51, "RPBE": 3.17, "optB86b-vdW": 3.33}, {"member": "Na", "note": "A host atom's hop limits the path, and atoms can take wrong sites well under its top. Cycles with two host atoms on wrong sites weren't tried, so the barrier is an upper bound. Its own record lists a doubt.", "r²SCAN": 3.56, "PBEsol": 3.5, "RPBE": 3.14, "optB86b-vdW": 3.33}, {"member": "Mg", "note": "A host atom's hop limits the path, and atoms can take wrong sites well under its top. Cycles with two host atoms on wrong sites weren't tried, so the barrier is an upper bound. Its own record lists a doubt.", "r²SCAN": 3.76, "PBEsol": 3.68, "RPBE": 3.32, "optB86b-vdW": 3.5}, {"member": "Si", "note": "A host atom's hop limits the path, and atoms can take wrong sites well under its top. Cycles with two host atoms on wrong sites weren't tried, so the barrier is an upper bound. Its own record lists a doubt.", "r²SCAN": 3.0, "PBEsol": 2.9, "RPBE": 2.54, "optB86b-vdW": 2.74}, {"member": "K", "note": "A host atom's hop limits the path, and atoms can take wrong sites well under its top. Cycles with two host atoms on wrong sites weren't tried, so the barrier is an upper bound. Its own record lists a doubt.", "r²SCAN": 3.32, "PBEsol": 3.29, "RPBE": 2.93, "optB86b-vdW": 3.11}, {"member": "Ca", "note": "A host atom's hop limits the path, and atoms can take wrong sites well under its top. Cycles with two host atoms on wrong sites weren't tried, so the barrier is an upper bound. Its own record lists a doubt.", "r²SCAN": 3.64, "PBEsol": 3.6, "RPBE": 3.22, "optB86b-vdW": 3.42}, {"member": "Sc", "note": "A host atom's hop limits the path, and atoms can take wrong sites well under its top. Cycles with two host atoms on wrong sites weren't tried, so the barrier is an upper bound. Its own record lists a doubt.", "r²SCAN": 3.84, "PBEsol": 3.77, "RPBE": 3.41, "optB86b-vdW": 3.57}, {"member": "Ti", "note": "A host atom's hop limits the path, and atoms can take wrong sites well under its top. Cycles with two host atoms on wrong sites weren't tried, so the barrier is an upper bound. Its own record lists a doubt.", "r²SCAN": 3.66, "PBEsol": 3.64, "RPBE": 3.28, "optB86b-vdW": 3.45}, {"member": "V", "note": "A host atom's hop limits the path, and atoms can take wrong sites well under its top. Cycles with two host atoms on wrong sites weren't tried, so the barrier is an upper bound. Its own record lists a doubt.", "r²SCAN": 3.63, "PBEsol": 3.57, "RPBE": 3.22, "optB86b-vdW": 3.38}, {"member": "Cr", "note": "A host atom's hop limits the path, and atoms can take wrong sites well under its top. Cycles with two host atoms on wrong sites weren't tried, so the barrier is an upper bound. Its own record lists a doubt.", "r²SCAN": 3.67, "PBEsol": 3.57, "RPBE": 3.24, "optB86b-vdW": 3.38}, {"member": "Mn", "note": "A host atom's hop limits the path, and atoms can take wrong sites well under its top. Cycles with two host atoms on wrong sites weren't tried, so the barrier is an upper bound. Its own record lists a doubt.", "r²SCAN": 3.39, "PBEsol": 3.34, "RPBE": 3.01, "optB86b-vdW": 3.16}, {"member": "Fe", "note": "A host atom's hop limits the path, and atoms can take wrong sites well under its top. Cycles with two host atoms on wrong sites weren't tried, so the barrier is an upper bound. Its own record lists a doubt.", "r²SCAN": 3.44, "PBEsol": 3.91, "RPBE": 3.43, "optB86b-vdW": 3.79}, {"member": "Co", "note": "A host atom's hop limits the path, and atoms can take wrong sites well under its top. Cycles with two host atoms on wrong sites weren't tried, so the barrier is an upper bound. Its own record lists a doubt.", "r²SCAN": 3.6, "PBEsol": 3.56, "RPBE": 3.21, "optB86b-vdW": 3.38}, {"member": "Ni", "note": "A host atom's hop limits the path, and atoms can take wrong sites well under its top. Cycles with two host atoms on wrong sites weren't tried, so the barrier is an upper bound. Its own record lists a doubt.", "r²SCAN": 3.58, "PBEsol": 3.52, "RPBE": 3.17, "optB86b-vdW": 3.33}, {"member": "Cu", "note": "A host atom's hop limits the path, and atoms can take wrong sites well under its top. Cycles with two host atoms on wrong sites weren't tried, so the barrier is an upper bound. Its own record lists a doubt.", "r²SCAN": 3.54, "PBEsol": 3.46, "RPBE": 3.12, "optB86b-vdW": 3.28}, {"member": "Zn", "note": "A host atom's hop limits the path, and atoms can take wrong sites well under its top. Cycles with two host atoms on wrong sites weren't tried, so the barrier is an upper bound. Its own record lists a doubt.", "r²SCAN": 3.61, "PBEsol": 3.51, "RPBE": 3.16, "optB86b-vdW": 3.32}, {"member": "Ga", "note": "A host atom's hop limits the path, and atoms can take wrong sites well under its top. Cycles with two host atoms on wrong sites weren't tried, so the barrier is an upper bound. Its own record lists a doubt.", "r²SCAN": 3.51, "PBEsol": 3.43, "RPBE": 3.06, "optB86b-vdW": 3.23}, {"member": "Ge", "note": "A host atom's hop limits the path, and atoms can take wrong sites well under its top. Cycles with two host atoms on wrong sites weren't tried, so the barrier is an upper bound. Its own record lists a doubt.", "r²SCAN": 3.43, "PBEsol": 3.37, "RPBE": 3.03, "optB86b-vdW": 3.19}, {"member": "Y", "note": "A host atom's hop limits the path, and atoms can take wrong sites well under its top. Cycles with two host atoms on wrong sites weren't tried, so the barrier is an upper bound. Its own record lists a doubt.", "r²SCAN": 3.76, "PBEsol": 3.7, "RPBE": 3.33, "optB86b-vdW": 3.51}, {"member": "Zr", "note": "A host atom's hop limits the path, and atoms can take wrong sites well under its top. Cycles with two host atoms on wrong sites weren't tried, so the barrier is an upper bound. Its own record lists a doubt.", "r²SCAN": 3.85, "PBEsol": 3.74, "RPBE": 3.4, "optB86b-vdW": 3.56}, {"member": "Nb", "note": "A host atom's hop limits the path, and atoms can take wrong sites well under its top. Cycles with two host atoms on wrong sites weren't tried, so the barrier is an upper bound. Its own record lists a doubt.", "r²SCAN": 3.67, "PBEsol": 3.56, "RPBE": 3.22, "optB86b-vdW": 3.37}, {"member": "Mo", "r²SCAN": 3.51, "PBEsol": 3.46, "RPBE": 3.21, "optB86b-vdW": 3.34}, {"member": "Ru", "r²SCAN": 4.18, "PBEsol": 4.04, "RPBE": 3.68, "optB86b-vdW": 3.86}, {"member": "Rh (the host's own)", "r²SCAN": 3.57, "PBEsol": 3.51, "RPBE": 3.17, "optB86b-vdW": 3.33}, {"member": "Pd", "note": "A host atom's hop limits the path, and atoms can take wrong sites well under its top. Cycles with two host atoms on wrong sites weren't tried, so the barrier is an upper bound. Its own record lists a doubt.", "r²SCAN": 3.57, "PBEsol": 3.51, "RPBE": 3.15, "optB86b-vdW": 3.32}, {"member": "Ag", "note": "A host atom's hop limits the path, and atoms can take wrong sites well under its top. Cycles with two host atoms on wrong sites weren't tried, so the barrier is an upper bound. Its own record lists a doubt.", "r²SCAN": 3.5, "PBEsol": 3.45, "RPBE": 3.09, "optB86b-vdW": 3.27}, {"member": "Cd", "note": "A host atom's hop limits the path, and atoms can take wrong sites well under its top. Cycles with two host atoms on wrong sites weren't tried, so the barrier is an upper bound. Its own record lists a doubt.", "r²SCAN": 3.57, "PBEsol": 3.49, "RPBE": 3.13, "optB86b-vdW": 3.3}, {"member": "In", "note": "A host atom's hop limits the path, and atoms can take wrong sites well under its top. Cycles with two host atoms on wrong sites weren't tried, so the barrier is an upper bound. Its own record lists a doubt.", "r²SCAN": 3.51, "PBEsol": 3.43, "RPBE": 3.06, "optB86b-vdW": 3.22}, {"member": "Sn", "note": "A host atom's hop limits the path, and atoms can take wrong sites well under its top. Cycles with two host atoms on wrong sites weren't tried, so the barrier is an upper bound. Its own record lists a doubt.", "r²SCAN": 3.74, "PBEsol": 3.57, "RPBE": 3.17, "optB86b-vdW": 3.32}, {"member": "Sb", "note": "A host atom's hop limits the path, and atoms can take wrong sites well under its top. Cycles with two host atoms on wrong sites weren't tried, so the barrier is an upper bound. Its own record lists a doubt.", "r²SCAN": 3.53, "PBEsol": 3.36, "RPBE": 2.93, "optB86b-vdW": 3.06}, {"member": "La", "note": "A host atom's hop limits the path, and atoms can take wrong sites well under its top. Cycles with two host atoms on wrong sites weren't tried, so the barrier is an upper bound. Its own record lists a doubt.", "r²SCAN": 3.35, "PBEsol": 3.33, "RPBE": 3.1, "optB86b-vdW": 3.21}, {"member": "Ta", "note": "A host atom's hop limits the path, and atoms can take wrong sites well under its top. Cycles with two host atoms on wrong sites weren't tried, so the barrier is an upper bound. Its own record lists a doubt.", "r²SCAN": 3.69, "PBEsol": 3.61, "RPBE": 3.24, "optB86b-vdW": 3.4}, {"member": "W", "r²SCAN": 3.76, "PBEsol": 3.68, "RPBE": 3.46, "optB86b-vdW": 3.58}, {"member": "Re", "r²SCAN": 4.64, "PBEsol": 4.44, "RPBE": 4.14, "optB86b-vdW": 4.29}, {"member": "Os", "r²SCAN": 4.81, "PBEsol": 4.6, "RPBE": 4.23, "optB86b-vdW": 4.4}, {"member": "Ir", "r²SCAN": 4.39, "PBEsol": 4.25, "RPBE": 3.86, "optB86b-vdW": 4.03}, {"member": "Pt", "note": "A host atom's hop limits the path, and atoms can take wrong sites well under its top. Cycles with two host atoms on wrong sites weren't tried, so the barrier is an upper bound. Its own record lists a doubt.", "r²SCAN": 3.71, "PBEsol": 3.64, "RPBE": 3.28, "optB86b-vdW": 3.45}, {"member": "Au", "note": "A host atom's hop limits the path, and atoms can take wrong sites well under its top. Cycles with two host atoms on wrong sites weren't tried, so the barrier is an upper bound. Its own record lists a doubt.", "r²SCAN": 3.66, "PBEsol": 3.58, "RPBE": 3.22, "optB86b-vdW": 3.38}, {"member": "Bi", "note": "A host atom's hop limits the path, and atoms can take wrong sites well under its top. Cycles with two host atoms on wrong sites weren't tried, so the barrier is an upper bound. Its own record lists a doubt.", "r²SCAN": 3.4, "PBEsol": 3.36, "RPBE": 3.01, "optB86b-vdW": 3.17}], "agreement": {"margin": 0.05, "all methods": {"on_each_member's_sign": {"agree": 39, "disagree": 0}, "on_each_pair's_order": {"agree": 515, "disagree": 42, "too_close_to_tell": 184}}, "PBEsol against r²SCAN": {"on_each_member's_sign": {"agree": 39, "disagree": 0}, "on_each_pair's_order": {"agree": 565, "disagree": 29, "too_close_to_tell": 147}, "mean_difference": -0.0687, "mean_absolute_difference_as_percent_of_the_mean_size": 2.5, "mean_absolute_difference_in_changes_between_members_as_percent_of_their_mean_size": 23.2}, "RPBE against r²SCAN": {"on_each_member's_sign": {"agree": 39, "disagree": 0}, "on_each_pair's_order": {"agree": 531, "disagree": 35, "too_close_to_tell": 175}, "mean_difference": -0.42, "mean_absolute_difference_as_percent_of_the_mean_size": 11.4, "mean_absolute_difference_in_changes_between_members_as_percent_of_their_mean_size": 27.9}, "optB86b-vdW against r²SCAN": {"on_each_member's_sign": {"agree": 39, "disagree": 0}, "on_each_pair's_order": {"agree": 531, "disagree": 38, "too_close_to_tell": 172}, "mean_difference": -0.253, "mean_absolute_difference_as_percent_of_the_mean_size": 7.4, "mean_absolute_difference_in_changes_between_members_as_percent_of_their_mean_size": 30.4}}}, {"quantity": "the activation energy at a fixed concentration of vacancies, in eV", "methods_and_checks": ["Calculated in the DFT code at 0 K, at r²SCAN's structures, which began from a learned potential's search. The other methods are single points. In compounds, activation energies were on average 51% off the measured ones, and 9 of 10 were too high. That misses our mark for the values."], "members": [{"member": "Li", "note": "A host atom's hop limits the path, and atoms can take wrong sites well under its top. Cycles with two host atoms on wrong sites weren't tried, so the barrier is an upper bound. Its own record lists a doubt.", "r²SCAN": 3.51, "PBEsol": 3.45, "RPBE": 3.12, "optB86b-vdW": 3.27}, {"member": "Na", "note": "A host atom's hop limits the path, and atoms can take wrong sites well under its top. Cycles with two host atoms on wrong sites weren't tried, so the barrier is an upper bound. Its own record lists a doubt.", "r²SCAN": 3.43, "PBEsol": 3.37, "RPBE": 3.01, "optB86b-vdW": 3.2}, {"member": "Mg", "note": "A host atom's hop limits the path, and atoms can take wrong sites well under its top. Cycles with two host atoms on wrong sites weren't tried, so the barrier is an upper bound. Its own record lists a doubt.", "r²SCAN": 3.55, "PBEsol": 3.48, "RPBE": 3.13, "optB86b-vdW": 3.31}, {"member": "Si", "note": "A host atom's hop limits the path, and atoms can take wrong sites well under its top. Cycles with two host atoms on wrong sites weren't tried, so the barrier is an upper bound. Its own record lists a doubt.", "r²SCAN": 2.78, "PBEsol": 2.77, "RPBE": 2.52, "optB86b-vdW": 2.72}, {"member": "K", "note": "A host atom's hop limits the path, and atoms can take wrong sites well under its top. Cycles with two host atoms on wrong sites weren't tried, so the barrier is an upper bound. Its own record lists a doubt.", "r²SCAN": 3.09, "PBEsol": 3.09, "RPBE": 2.72, "optB86b-vdW": 2.91}, {"member": "Ca", "note": "A host atom's hop limits the path, and atoms can take wrong sites well under its top. Cycles with two host atoms on wrong sites weren't tried, so the barrier is an upper bound. Its own record lists a doubt.", "r²SCAN": 3.37, "PBEsol": 3.34, "RPBE": 2.97, "optB86b-vdW": 3.16}, {"member": "Sc", "note": "A host atom's hop limits the path, and atoms can take wrong sites well under its top. Cycles with two host atoms on wrong sites weren't tried, so the barrier is an upper bound. Its own record lists a doubt.", "r²SCAN": 3.55, "PBEsol": 3.49, "RPBE": 3.14, "optB86b-vdW": 3.3}, {"member": "Ti", "note": "A host atom's hop limits the path, and atoms can take wrong sites well under its top. Cycles with two host atoms on wrong sites weren't tried, so the barrier is an upper bound. Its own record lists a doubt.", "r²SCAN": 3.51, "PBEsol": 3.48, "RPBE": 3.13, "optB86b-vdW": 3.29}, {"member": "V", "note": "A host atom's hop limits the path, and atoms can take wrong sites well under its top. Cycles with two host atoms on wrong sites weren't tried, so the barrier is an upper bound. Its own record lists a doubt.", "r²SCAN": 3.55, "PBEsol": 3.49, "RPBE": 3.15, "optB86b-vdW": 3.31}, {"member": "Cr", "note": "A host atom's hop limits the path, and atoms can take wrong sites well under its top. Cycles with two host atoms on wrong sites weren't tried, so the barrier is an upper bound. Its own record lists a doubt.", "r²SCAN": 3.55, "PBEsol": 3.48, "RPBE": 3.15, "optB86b-vdW": 3.3}, {"member": "Mn", "note": "A host atom's hop limits the path, and atoms can take wrong sites well under its top. Cycles with two host atoms on wrong sites weren't tried, so the barrier is an upper bound. Its own record lists a doubt.", "r²SCAN": 3.48, "PBEsol": 3.43, "RPBE": 3.1, "optB86b-vdW": 3.25}, {"member": "Fe", "note": "A host atom's hop limits the path, and atoms can take wrong sites well under its top. Cycles with two host atoms on wrong sites weren't tried, so the barrier is an upper bound. Its own record lists a doubt.", "r²SCAN": 3.51, "PBEsol": 3.99, "RPBE": 3.5, "optB86b-vdW": 3.86}, {"member": "Co", "note": "A host atom's hop limits the path, and atoms can take wrong sites well under its top. Cycles with two host atoms on wrong sites weren't tried, so the barrier is an upper bound. Its own record lists a doubt.", "r²SCAN": 3.62, "PBEsol": 3.49, "RPBE": 3.15, "optB86b-vdW": 3.31}, {"member": "Ni", "note": "A host atom's hop limits the path, and atoms can take wrong sites well under its top. Cycles with two host atoms on wrong sites weren't tried, so the barrier is an upper bound. Its own record lists a doubt.", "r²SCAN": 3.45, "PBEsol": 3.39, "RPBE": 3.06, "optB86b-vdW": 3.21}, {"member": "Cu", "note": "A host atom's hop limits the path, and atoms can take wrong sites well under its top. Cycles with two host atoms on wrong sites weren't tried, so the barrier is an upper bound. Its own record lists a doubt.", "r²SCAN": 3.47, "PBEsol": 3.39, "RPBE": 3.06, "optB86b-vdW": 3.22}, {"member": "Zn", "note": "A host atom's hop limits the path, and atoms can take wrong sites well under its top. Cycles with two host atoms on wrong sites weren't tried, so the barrier is an upper bound. Its own record lists a doubt.", "r²SCAN": 3.46, "PBEsol": 3.37, "RPBE": 3.03, "optB86b-vdW": 3.18}, {"member": "Ga", "note": "A host atom's hop limits the path, and atoms can take wrong sites well under its top. Cycles with two host atoms on wrong sites weren't tried, so the barrier is an upper bound. Its own record lists a doubt.", "r²SCAN": 3.3, "PBEsol": 3.24, "RPBE": 2.9, "optB86b-vdW": 3.05}, {"member": "Ge", "note": "A host atom's hop limits the path, and atoms can take wrong sites well under its top. Cycles with two host atoms on wrong sites weren't tried, so the barrier is an upper bound. Its own record lists a doubt.", "r²SCAN": 3.3, "PBEsol": 3.26, "RPBE": 2.93, "optB86b-vdW": 3.08}, {"member": "Y", "note": "A host atom's hop limits the path, and atoms can take wrong sites well under its top. Cycles with two host atoms on wrong sites weren't tried, so the barrier is an upper bound. Its own record lists a doubt.", "r²SCAN": 3.38, "PBEsol": 3.34, "RPBE": 2.99, "optB86b-vdW": 3.16}, {"member": "Zr", "note": "A host atom's hop limits the path, and atoms can take wrong sites well under its top. Cycles with two host atoms on wrong sites weren't tried, so the barrier is an upper bound. Its own record lists a doubt.", "r²SCAN": 3.52, "PBEsol": 3.44, "RPBE": 3.12, "optB86b-vdW": 3.27}, {"member": "Nb", "note": "A host atom's hop limits the path, and atoms can take wrong sites well under its top. Cycles with two host atoms on wrong sites weren't tried, so the barrier is an upper bound. Its own record lists a doubt.", "r²SCAN": 3.54, "PBEsol": 3.46, "RPBE": 3.14, "optB86b-vdW": 3.29}, {"member": "Mo", "r²SCAN": 3.57, "PBEsol": 3.51, "RPBE": 3.27, "optB86b-vdW": 3.4}, {"member": "Ru", "r²SCAN": 4.25, "PBEsol": 4.11, "RPBE": 3.75, "optB86b-vdW": 3.93}, {"member": "Pd", "note": "A host atom's hop limits the path, and atoms can take wrong sites well under its top. Cycles with two host atoms on wrong sites weren't tried, so the barrier is an upper bound. Its own record lists a doubt.", "r²SCAN": 3.4, "PBEsol": 3.36, "RPBE": 3.01, "optB86b-vdW": 3.17}, {"member": "Ag", "note": "A host atom's hop limits the path, and atoms can take wrong sites well under its top. Cycles with two host atoms on wrong sites weren't tried, so the barrier is an upper bound. Its own record lists a doubt.", "r²SCAN": 3.34, "PBEsol": 3.29, "RPBE": 2.94, "optB86b-vdW": 3.11}, {"member": "Cd", "note": "A host atom's hop limits the path, and atoms can take wrong sites well under its top. Cycles with two host atoms on wrong sites weren't tried, so the barrier is an upper bound. Its own record lists a doubt.", "r²SCAN": 3.33, "PBEsol": 3.26, "RPBE": 2.91, "optB86b-vdW": 3.08}, {"member": "In", "note": "A host atom's hop limits the path, and atoms can take wrong sites well under its top. Cycles with two host atoms on wrong sites weren't tried, so the barrier is an upper bound. Its own record lists a doubt.", "r²SCAN": 3.22, "PBEsol": 3.15, "RPBE": 2.81, "optB86b-vdW": 2.96}, {"member": "Sn", "note": "A host atom's hop limits the path, and atoms can take wrong sites well under its top. Cycles with two host atoms on wrong sites weren't tried, so the barrier is an upper bound. Its own record lists a doubt.", "r²SCAN": 3.11, "PBEsol": 3.05, "RPBE": 2.73, "optB86b-vdW": 2.87}, {"member": "Sb", "note": "A host atom's hop limits the path, and atoms can take wrong sites well under its top. Cycles with two host atoms on wrong sites weren't tried, so the barrier is an upper bound. Its own record lists a doubt.", "r²SCAN": 3.1, "PBEsol": 3.07, "RPBE": 2.75, "optB86b-vdW": 2.88}, {"member": "La", "note": "A host atom's hop limits the path, and atoms can take wrong sites well under its top. Cycles with two host atoms on wrong sites weren't tried, so the barrier is an upper bound. Its own record lists a doubt.", "r²SCAN": 2.7, "PBEsol": 2.73, "RPBE": 2.53, "optB86b-vdW": 2.62}, {"member": "Ta", "note": "A host atom's hop limits the path, and atoms can take wrong sites well under its top. Cycles with two host atoms on wrong sites weren't tried, so the barrier is an upper bound. Its own record lists a doubt.", "r²SCAN": 3.53, "PBEsol": 3.46, "RPBE": 3.11, "optB86b-vdW": 3.27}, {"member": "W", "r²SCAN": 3.79, "PBEsol": 3.71, "RPBE": 3.49, "optB86b-vdW": 3.62}, {"member": "Re", "r²SCAN": 4.71, "PBEsol": 4.5, "RPBE": 4.21, "optB86b-vdW": 4.36}, {"member": "Os", "r²SCAN": 4.86, "PBEsol": 4.66, "RPBE": 4.29, "optB86b-vdW": 4.46}, {"member": "Ir", "r²SCAN": 4.3, "PBEsol": 4.17, "RPBE": 3.77, "optB86b-vdW": 3.95}, {"member": "Pt", "note": "A host atom's hop limits the path, and atoms can take wrong sites well under its top. Cycles with two host atoms on wrong sites weren't tried, so the barrier is an upper bound. Its own record lists a doubt.", "r²SCAN": 3.4, "PBEsol": 3.36, "RPBE": 3.01, "optB86b-vdW": 3.17}, {"member": "Au", "note": "A host atom's hop limits the path, and atoms can take wrong sites well under its top. Cycles with two host atoms on wrong sites weren't tried, so the barrier is an upper bound. Its own record lists a doubt.", "r²SCAN": 3.24, "PBEsol": 3.2, "RPBE": 2.86, "optB86b-vdW": 3.02}, {"member": "Bi", "note": "A host atom's hop limits the path, and atoms can take wrong sites well under its top. Cycles with two host atoms on wrong sites weren't tried, so the barrier is an upper bound. Its own record lists a doubt.", "r²SCAN": 3.01, "PBEsol": 2.98, "RPBE": 2.66, "optB86b-vdW": 2.79}], "agreement": {"margin": 0.05, "all methods": {"on_each_member's_sign": {"agree": 38, "disagree": 0}, "on_each_pair's_order": {"agree": 564, "disagree": 3, "too_close_to_tell": 136}}, "PBEsol against r²SCAN": {"on_each_member's_sign": {"agree": 38, "disagree": 0}, "on_each_pair's_order": {"agree": 572, "disagree": 3, "too_close_to_tell": 128}, "mean_difference": -0.0518, "mean_absolute_difference_as_percent_of_the_mean_size": 2.3, "mean_absolute_difference_in_changes_between_members_as_percent_of_their_mean_size": 17.5}, "RPBE against r²SCAN": {"on_each_member's_sign": {"agree": 38, "disagree": 0}, "on_each_pair's_order": {"agree": 572, "disagree": 2, "too_close_to_tell": 129}, "mean_difference": -0.386, "mean_absolute_difference_as_percent_of_the_mean_size": 11.0, "mean_absolute_difference_in_changes_between_members_as_percent_of_their_mean_size": 20.4}, "optB86b-vdW against r²SCAN": {"on_each_member's_sign": {"agree": 38, "disagree": 0}, "on_each_pair's_order": {"agree": 575, "disagree": 3, "too_close_to_tell": 125}, "mean_difference": -0.223, "mean_absolute_difference_as_percent_of_the_mean_size": 6.9, "mean_absolute_difference_in_changes_between_members_as_percent_of_their_mean_size": 21.3}}}, {"quantity": "the binding energy of the lowest pair of the guest and a vacancy, positive where they attract, in eV", "methods_and_checks": ["Calculated in the DFT code at 0 K, at r²SCAN's structures, which began from a learned potential's search. The other methods are single points. In compounds, activation energies were on average 51% off the measured ones, and 9 of 10 were too high. That misses our mark for the values."], "members": [{"member": "Li", "note": "A host atom's hop limits the path, and atoms can take wrong sites well under its top. Cycles with two host atoms on wrong sites weren't tried, so the barrier is an upper bound. Its own record lists a doubt.", "r²SCAN": 0.07, "PBEsol": 0.06, "RPBE": 0.06, "optB86b-vdW": 0.06}, {"member": "Na", "note": "A host atom's hop limits the path, and atoms can take wrong sites well under its top. Cycles with two host atoms on wrong sites weren't tried, so the barrier is an upper bound. Its own record lists a doubt.", "r²SCAN": 0.14, "PBEsol": 0.13, "RPBE": 0.13, "optB86b-vdW": 0.13}, {"member": "Mg", "note": "A host atom's hop limits the path, and atoms can take wrong sites well under its top. Cycles with two host atoms on wrong sites weren't tried, so the barrier is an upper bound. Its own record lists a doubt.", "r²SCAN": 0.21, "PBEsol": 0.2, "RPBE": 0.19, "optB86b-vdW": 0.2}, {"member": "Si", "note": "A host atom's hop limits the path, and atoms can take wrong sites well under its top. Cycles with two host atoms on wrong sites weren't tried, so the barrier is an upper bound. Its own record lists a doubt.", "r²SCAN": 0.22, "PBEsol": 0.13}, {"member": "K", "note": "A host atom's hop limits the path, and atoms can take wrong sites well under its top. Cycles with two host atoms on wrong sites weren't tried, so the barrier is an upper bound. Its own record lists a doubt.", "r²SCAN": 0.23, "PBEsol": 0.2, "RPBE": 0.21, "optB86b-vdW": 0.2}, {"member": "Ca", "note": "A host atom's hop limits the path, and atoms can take wrong sites well under its top. Cycles with two host atoms on wrong sites weren't tried, so the barrier is an upper bound. Its own record lists a doubt.", "r²SCAN": 0.27, "PBEsol": 0.26, "RPBE": 0.25, "optB86b-vdW": 0.25}, {"member": "Sc", "note": "A host atom's hop limits the path, and atoms can take wrong sites well under its top. Cycles with two host atoms on wrong sites weren't tried, so the barrier is an upper bound. Its own record lists a doubt.", "r²SCAN": 0.3, "PBEsol": 0.28, "RPBE": 0.27, "optB86b-vdW": 0.27}, {"member": "Ti", "note": "A host atom's hop limits the path, and atoms can take wrong sites well under its top. Cycles with two host atoms on wrong sites weren't tried, so the barrier is an upper bound. Its own record lists a doubt.", "r²SCAN": 0.14, "PBEsol": 0.17, "RPBE": 0.15, "optB86b-vdW": 0.15}, {"member": "V", "note": "A host atom's hop limits the path, and atoms can take wrong sites well under its top. Cycles with two host atoms on wrong sites weren't tried, so the barrier is an upper bound. Its own record lists a doubt.", "r²SCAN": 0.08, "PBEsol": 0.07, "RPBE": 0.07, "optB86b-vdW": 0.07}, {"member": "Cr", "note": "A host atom's hop limits the path, and atoms can take wrong sites well under its top. Cycles with two host atoms on wrong sites weren't tried, so the barrier is an upper bound. Its own record lists a doubt.", "r²SCAN": 0.12, "PBEsol": 0.09, "RPBE": 0.1, "optB86b-vdW": 0.08}, {"member": "Mn", "note": "A host atom's hop limits the path, and atoms can take wrong sites well under its top. Cycles with two host atoms on wrong sites weren't tried, so the barrier is an upper bound. Its own record lists a doubt.", "r²SCAN": -0.09, "PBEsol": -0.09, "RPBE": -0.09, "optB86b-vdW": -0.1}, {"member": "Fe", "note": "A host atom's hop limits the path, and atoms can take wrong sites well under its top. Cycles with two host atoms on wrong sites weren't tried, so the barrier is an upper bound. Its own record lists a doubt.", "r²SCAN": -0.06, "PBEsol": -0.08, "RPBE": -0.07, "optB86b-vdW": -0.08}, {"member": "Co", "note": "A host atom's hop limits the path, and atoms can take wrong sites well under its top. Cycles with two host atoms on wrong sites weren't tried, so the barrier is an upper bound. Its own record lists a doubt.", "PBEsol": 0.07, "RPBE": 0.05, "optB86b-vdW": 0.06}, {"member": "Ni", "note": "A host atom's hop limits the path, and atoms can take wrong sites well under its top. Cycles with two host atoms on wrong sites weren't tried, so the barrier is an upper bound. Its own record lists a doubt.", "r²SCAN": 0.13, "PBEsol": 0.13, "RPBE": 0.11, "optB86b-vdW": 0.12}, {"member": "Cu", "note": "A host atom's hop limits the path, and atoms can take wrong sites well under its top. Cycles with two host atoms on wrong sites weren't tried, so the barrier is an upper bound. Its own record lists a doubt.", "r²SCAN": 0.07, "PBEsol": 0.07, "RPBE": 0.07, "optB86b-vdW": 0.07}, {"member": "Zn", "note": "A host atom's hop limits the path, and atoms can take wrong sites well under its top. Cycles with two host atoms on wrong sites weren't tried, so the barrier is an upper bound. Its own record lists a doubt.", "r²SCAN": 0.15, "PBEsol": 0.14, "RPBE": 0.13, "optB86b-vdW": 0.13}, {"member": "Ga", "note": "A host atom's hop limits the path, and atoms can take wrong sites well under its top. Cycles with two host atoms on wrong sites weren't tried, so the barrier is an upper bound. Its own record lists a doubt.", "r²SCAN": 0.21, "PBEsol": 0.19, "RPBE": 0.16, "optB86b-vdW": 0.17}, {"member": "Ge", "note": "A host atom's hop limits the path, and atoms can take wrong sites well under its top. Cycles with two host atoms on wrong sites weren't tried, so the barrier is an upper bound. Its own record lists a doubt.", "r²SCAN": 0.13, "PBEsol": 0.12, "RPBE": 0.1, "optB86b-vdW": 0.11}, {"member": "Y", "note": "A host atom's hop limits the path, and atoms can take wrong sites well under its top. Cycles with two host atoms on wrong sites weren't tried, so the barrier is an upper bound. Its own record lists a doubt.", "r²SCAN": 0.38, "PBEsol": 0.36, "RPBE": 0.33, "optB86b-vdW": 0.35}, {"member": "Zr", "note": "A host atom's hop limits the path, and atoms can take wrong sites well under its top. Cycles with two host atoms on wrong sites weren't tried, so the barrier is an upper bound. Its own record lists a doubt.", "r²SCAN": 0.33, "PBEsol": 0.3, "RPBE": 0.28, "optB86b-vdW": 0.28}, {"member": "Nb", "note": "A host atom's hop limits the path, and atoms can take wrong sites well under its top. Cycles with two host atoms on wrong sites weren't tried, so the barrier is an upper bound. Its own record lists a doubt.", "r²SCAN": 0.13, "PBEsol": 0.1, "RPBE": 0.08, "optB86b-vdW": 0.08}, {"member": "Mo", "r²SCAN": -0.06, "PBEsol": -0.05, "RPBE": -0.06, "optB86b-vdW": -0.06}, {"member": "Ru", "r²SCAN": -0.06, "PBEsol": -0.06, "RPBE": -0.06, "optB86b-vdW": -0.07}, {"member": "Pd", "note": "A host atom's hop limits the path, and atoms can take wrong sites well under its top. Cycles with two host atoms on wrong sites weren't tried, so the barrier is an upper bound. Its own record lists a doubt.", "r²SCAN": 0.17, "PBEsol": 0.16, "RPBE": 0.14, "optB86b-vdW": 0.14}, {"member": "Ag", "note": "A host atom's hop limits the path, and atoms can take wrong sites well under its top. Cycles with two host atoms on wrong sites weren't tried, so the barrier is an upper bound. Its own record lists a doubt.", "r²SCAN": 0.16, "PBEsol": 0.16, "RPBE": 0.15, "optB86b-vdW": 0.15}, {"member": "Cd", "note": "A host atom's hop limits the path, and atoms can take wrong sites well under its top. Cycles with two host atoms on wrong sites weren't tried, so the barrier is an upper bound. Its own record lists a doubt.", "r²SCAN": 0.24, "PBEsol": 0.23, "RPBE": 0.22, "optB86b-vdW": 0.22}, {"member": "In", "note": "A host atom's hop limits the path, and atoms can take wrong sites well under its top. Cycles with two host atoms on wrong sites weren't tried, so the barrier is an upper bound. Its own record lists a doubt.", "r²SCAN": 0.29, "PBEsol": 0.28, "RPBE": 0.25, "optB86b-vdW": 0.27}, {"member": "Sn", "note": "A host atom's hop limits the path, and atoms can take wrong sites well under its top. Cycles with two host atoms on wrong sites weren't tried, so the barrier is an upper bound. Its own record lists a doubt.", "r²SCAN": 0.63, "PBEsol": 0.52, "RPBE": 0.44, "optB86b-vdW": 0.44}, {"member": "Sb", "note": "A host atom's hop limits the path, and atoms can take wrong sites well under its top. Cycles with two host atoms on wrong sites weren't tried, so the barrier is an upper bound. Its own record lists a doubt.", "r²SCAN": 0.43, "PBEsol": 0.29, "RPBE": 0.18, "optB86b-vdW": 0.18}, {"member": "La", "note": "A host atom's hop limits the path, and atoms can take wrong sites well under its top. Cycles with two host atoms on wrong sites weren't tried, so the barrier is an upper bound. Its own record lists a doubt.", "r²SCAN": 0.65, "PBEsol": 0.61, "RPBE": 0.57, "optB86b-vdW": 0.6}, {"member": "Ta", "note": "A host atom's hop limits the path, and atoms can take wrong sites well under its top. Cycles with two host atoms on wrong sites weren't tried, so the barrier is an upper bound. Its own record lists a doubt.", "r²SCAN": 0.16, "PBEsol": 0.15, "RPBE": 0.13, "optB86b-vdW": 0.13}, {"member": "W", "r²SCAN": -0.03, "RPBE": -0.03, "optB86b-vdW": -0.03}, {"member": "Re", "r²SCAN": -0.07, "PBEsol": -0.07, "RPBE": -0.07, "optB86b-vdW": -0.07}, {"member": "Os", "r²SCAN": -0.06, "PBEsol": -0.06, "RPBE": -0.06, "optB86b-vdW": -0.06}, {"member": "Ir", "r²SCAN": 0.09, "PBEsol": 0.08, "RPBE": 0.09, "optB86b-vdW": 0.09}, {"member": "Pt", "note": "A host atom's hop limits the path, and atoms can take wrong sites well under its top. Cycles with two host atoms on wrong sites weren't tried, so the barrier is an upper bound. Its own record lists a doubt.", "r²SCAN": 0.32, "PBEsol": 0.29, "RPBE": 0.27, "optB86b-vdW": 0.28}, {"member": "Au", "note": "A host atom's hop limits the path, and atoms can take wrong sites well under its top. Cycles with two host atoms on wrong sites weren't tried, so the barrier is an upper bound. Its own record lists a doubt.", "r²SCAN": 0.42, "PBEsol": 0.38, "RPBE": 0.35, "optB86b-vdW": 0.37}, {"member": "Bi", "note": "A host atom's hop limits the path, and atoms can take wrong sites well under its top. Cycles with two host atoms on wrong sites weren't tried, so the barrier is an upper bound. Its own record lists a doubt.", "r²SCAN": 0.39, "PBEsol": 0.39, "RPBE": 0.36, "optB86b-vdW": 0.38}]}]}